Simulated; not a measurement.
{"formula": "C4H6N8O8", "space_group": "P2_1", "property": "electric field gradients and quadrupole couplings", "method": {"name": "r²SCAN+rVV10", "program": "dft", "known_error": "In our tests on 74 crystals, 83 quadrupole couplings of various elements lay typically 10% from the measured ones, and within 25% four times in five, though small ones can be far off."}, "notes": ["The gradients are for atoms at rest. Vzz is the tensor's principal value of largest size. A coupling is the size of eQVzz/h, for the isotope's tabulated quadrupole moment Q (Stone, IAEA, INDC(NDS)-0833, 2021). A site's number counts its element's sites in the structure's order.", "Our tests had no ²H, and no ¹⁴N in a molecule. Where water or a CH₃, NH₃ or NH₄ group turns, a measured coupling is an average, and can be far smaller.", "The remaining notes are on the crystal's structure and ground state.", "In a crystal of molecules, the gap in r²SCAN+rVV10 was typically 35 to 45% narrower than by G₀W₀ in our tests."], "caution": "Some of these results are doubtful; see the notes after them.", "values": {"sites": {"C1": {"Vzz_1e21_V_per_m2": -4.16, "asymmetry": 0.91}, "C2": {"Vzz_1e21_V_per_m2": -3.58, "asymmetry": 0.43}, "C3": {"Vzz_1e21_V_per_m2": -3.72, "asymmetry": 0.47}, "C4": {"Vzz_1e21_V_per_m2": -4.36, "asymmetry": 0.94}, "H1": {"Vzz_1e21_V_per_m2": 2.66, "asymmetry": 0.04, "isotope": "2H", "quadrupole_coupling_size_MHz": 0.184, "highest_NQR_line_MHz": 0.139}, "H2": {"Vzz_1e21_V_per_m2": 2.53, "asymmetry": 0.05, "isotope": "2H", "quadrupole_coupling_size_MHz": 0.175, "highest_NQR_line_MHz": 0.133}, "H3": {"Vzz_1e21_V_per_m2": 2.62, "asymmetry": 0.06, "isotope": "2H", "quadrupole_coupling_size_MHz": 0.181, "highest_NQR_line_MHz": 0.139}, "H4": {"Vzz_1e21_V_per_m2": 2.58, "asymmetry": 0.07, "isotope": "2H", "quadrupole_coupling_size_MHz": 0.178, "highest_NQR_line_MHz": 0.137}, "H5": {"Vzz_1e21_V_per_m2": 2.61, "asymmetry": 0.06, "isotope": "2H", "quadrupole_coupling_size_MHz": 0.18, "highest_NQR_line_MHz": 0.138}, "H6": {"Vzz_1e21_V_per_m2": 2.59, "asymmetry": 0.04, "isotope": "2H", "quadrupole_coupling_size_MHz": 0.179, "highest_NQR_line_MHz": 0.136}, "O1": {"Vzz_1e21_V_per_m2": 20.9, "asymmetry": 0.96, "isotope": "17O", "quadrupole_coupling_size_MHz": 12.9, "highest_NQR_line_MHz": 3.44}, "O2": {"Vzz_1e21_V_per_m2": 20.6, "asymmetry": 0.98, "isotope": "17O", "quadrupole_coupling_size_MHz": 12.8, "highest_NQR_line_MHz": 3.39}, "O3": {"Vzz_1e21_V_per_m2": -20.7, "asymmetry": 0.95, "isotope": "17O", "quadrupole_coupling_size_MHz": 12.8, "highest_NQR_line_MHz": 3.42}, "O4": {"Vzz_1e21_V_per_m2": -20.5, "asymmetry": 0.98, "isotope": "17O", "quadrupole_coupling_size_MHz": 12.7, "highest_NQR_line_MHz": 3.37}, "O5": {"Vzz_1e21_V_per_m2": -20.5, "asymmetry": 0.93, "isotope": "17O", "quadrupole_coupling_size_MHz": 12.7, "highest_NQR_line_MHz": 3.39}, "O6": {"Vzz_1e21_V_per_m2": -20.7, "asymmetry": 0.97, "isotope": "17O", "quadrupole_coupling_size_MHz": 12.8, "highest_NQR_line_MHz": 3.41}, "O7": {"Vzz_1e21_V_per_m2": -20.9, "asymmetry": 0.85, "isotope": "17O", "quadrupole_coupling_size_MHz": 12.9, "highest_NQR_line_MHz": 3.51}, "O8": {"Vzz_1e21_V_per_m2": 20.9, "asymmetry": 0.93, "isotope": "17O", "quadrupole_coupling_size_MHz": 12.9, "highest_NQR_line_MHz": 3.46}, "N1": {"Vzz_1e21_V_per_m2": -12.8, "asymmetry": 0.42, "Vzz_axis": "at 85° to its shortest bond (to N)", "isotope": "14N", "quadrupole_coupling_size_MHz": 6.3, "highest_NQR_line_MHz": 5.4}, "N2": {"Vzz_1e21_V_per_m2": 1.61, "asymmetry": 0.83, "Vzz_axis": "at 66° to its shortest bond (to O)", "isotope": "14N", "quadrupole_coupling_size_MHz": 0.795, "highest_NQR_line_MHz": 0.761}, "N3": {"Vzz_1e21_V_per_m2": 1.48, "asymmetry": 0.86, "Vzz_axis": "at 65° to its shortest bond (to O)", "isotope": "14N", "quadrupole_coupling_size_MHz": 0.73, "highest_NQR_line_MHz": 0.705}, "N4": {"Vzz_1e21_V_per_m2": -12.8, "asymmetry": 0.44, "Vzz_axis": "at 85° to its shortest bond (to N)", "isotope": "14N", "quadrupole_coupling_size_MHz": 6.32, "highest_NQR_line_MHz": 5.44}, "N5": {"Vzz_1e21_V_per_m2": -12.3, "asymmetry": 0.49, "Vzz_axis": "at 82° to its shortest bond (to N)", "isotope": "14N", "quadrupole_coupling_size_MHz": 6.08, "highest_NQR_line_MHz": 5.3}, "N6": {"Vzz_1e21_V_per_m2": 1.62, "asymmetry": 0.7, "Vzz_axis": "at 66° to its shortest bond (to O)", "isotope": "14N", "quadrupole_coupling_size_MHz": 0.8, "highest_NQR_line_MHz": 0.739}, "N7": {"Vzz_1e21_V_per_m2": -12.7, "asymmetry": 0.45, "Vzz_axis": "at 86° to its shortest bond (to N)", "isotope": "14N", "quadrupole_coupling_size_MHz": 6.26, "highest_NQR_line_MHz": 5.4}, "N8": {"Vzz_1e21_V_per_m2": 1.47, "asymmetry": 0.93, "Vzz_axis": "at 66° to its shortest bond (to O)", "isotope": "14N", "quadrupole_coupling_size_MHz": 0.725, "highest_NQR_line_MHz": 0.713}}}, "structure": {"cell": {"a": 8.512, "b": 6.987, "c": 8.381, "beta": 103.17}, "sites": [["C", "2a", 0.0286, 0, 0.2761], ["C", "2a", 0.1724, 0.2393, 0.7752], ["C", "2a", 0.2488, 0.421, 0.8664], ["C", "2a", 0.3815, 0.3391, 0.6444], ["H", "2a", 0.0569, 0.0931, 0.3833], ["H", "2a", 0.1308, 0.9942, 0.2181], ["H", "2a", 0.1589, 0.1217, 0.856], ["H", "2a", 0.2984, 0.4008, 0.9969], ["H", "2a", 0.3313, 0.4087, 0.5278], ["H", "2a", 0.5042, 0.2913, 0.6498], ["O", "2a", 0.0261, 0.2708, 0.0633], ["O", "2a", 0.0631, 0.5138, 0.3818], ["O", "2a", 0.2087, 0.6871, 0.086], ["O", "2a", 0.2349, 0.7509, 0.4387], ["O", "2a", 0.2842, 0.8847, 0.7734], ["O", "2a", 0.3802, 0.072, 0.2111], ["O", "2a", 0.4788, 0.9761, 0.6631], ["O", "2a", 0.4933, 0.1339, 0.0079], ["N", "2a", 0.0179, 0.3091, 0.6821], ["N", "2a", 0.1015, 0.6832, 0.3817], ["N", "2a", 0.1001, 0.6775, 0.9631], ["N", "2a", 0.1179, 0.5583, 0.8403], ["N", "2a", 0.2783, 0.1807, 0.6702], ["N", "2a", 0.3547, 0.0013, 0.7078], ["N", "2a", 0.3743, 0.4671, 0.781], ["N", "2a", 0.4907, 0.0612, 0.1406]], "relaxed_in": "r²SCAN+rVV10", "starting_structure": "a measured one from the Crystallography Open Database"}, "ground_state": {"method": "r²SCAN+rVV10", "program": "dft", "energy_above_hull_meV_per_atom": 721, "magnetic_order": "none"}, "notes_on_the_results": {"notes": ["By Löwdin's projections, N1's p orbital along the axis of Vzz holds 1.63 electrons, and the two across it 1.10 each on average; N4's p orbital along the axis of Vzz holds 1.62 electrons, and the two across it 1.10 each on average; N7's p orbital along the axis of Vzz holds 1.63 electrons, and the two across it 1.10 each on average. These counts move charge from anions to cations, so they compare only between sites with like neighbours, and to about 0.03 electron. In our tests such counts followed large changes of a gradient, but not always those of about 10%.", "Where the asymmetry is near 1, Vzz's sign and axis say little.", "The remaining notes are on the crystal's structure and ground state.", "Its volume ends 8% smaller and its cell's c ends 7% shorter than in the measured structure from which it began. The calculation leaves out thermal and zero-point expansion."]}, "run_times": {"this_property": ["r²SCAN+rVV10 single point with electric field gradients (52 atoms, 90 k-points): 22 s on 16 vCPUs (AMD EPYC).", "r²SCAN+rVV10 single point (52 atoms, 90 k-points): 39 s on 16 vCPUs (AMD EPYC).", "Together these used 16 vCPU-minutes."]}}